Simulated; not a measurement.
{"formula": "C8H20Cl2CoN4O4", "space_group": "P-1", "property": "magnetic ordering temperature, exchange couplings and magnons", "method": {"name": "r²SCAN+rVV10 fit to collinear orders' energies, with a classical Monte Carlo", "program": "The DFT code and UppASD 6.0.2", "known_error": "On insulators in our tests, it came within a quarter of the measured ordering temperature for 8 of 17, and was mostly too high."}, "notes": ["These values belong to the calculated collinear order, which may well not be the real one, and another order would have others.", "The couplings are from the energies of collinear orders, with the relaxed crystal held. 14 runs were made, in cells of up to 78 atoms. The k-meshes have 12 to 18 points.", "The model leaves out anisotropy, which can hold a collinear order against a small gain.", "The Curie–Weiss temperature is much rougher than an ordering temperature, and can have the wrong sign where couplings compete.", "A coupling's neighbours are the number of such pairs that an atom of its first site has, on average.", "With the same couplings, quantum spins S would have mean-field and Curie–Weiss temperatures (S + 1)/S times as large as these classical ones.", "The remaining notes are on the crystal's structure and ground state.", "Without a U, the gap in r²SCAN+rVV10 of a compound with moments on an open d shell can be several times too narrow.", "r²SCAN+rVV10 can choose the wrong magnetic order, or give one to a crystal that really has none."], "caution": "Some of these results are doubtful; see the notes after them.", "values": {"curie_temperature_K": null, "mean_field_temperature_K": null, "curie_weiss_temperature_K": -0.42, "model_keeps_the_order": false, "magnon_bandwidth_meV": null, "mean_spins_with_what_they_induce_μB": {"Co": 3.0}, "chief_couplings": [{"pair": "Co–Co", "distance_Å": 7.46, "neighbours": 2, "J_meV": -0.01}, {"pair": "Co–Co", "distance_Å": 7.49, "neighbours": 2, "J_meV": 0.01}, {"pair": "Co–Co", "distance_Å": 8.23, "neighbours": 2, "J_meV": 0.0}, {"pair": "Co–Co", "distance_Å": 8.53, "neighbours": 2, "J_meV": 0.0}, {"pair": "Co–Co", "distance_Å": 8.62, "neighbours": 2, "J_meV": -0.05}, {"pair": "Co–Co", "distance_Å": 8.64, "neighbours": 2, "J_meV": -0.01}]}, "structure": {"cell": {"a": 7.487, "b": 7.462, "c": 8.617, "alpha": 100.62, "beta": 116.51, "gamma": 109.36}, "sites": [["N", "2i", 0.1352, 0.2311, 0.9159], ["N", "2i", 0.3339, 0.0398, 0.1834], ["H", "2i", 0.0964, 0.4093, 0.0661], ["H", "2i", 0.2205, 0.0749, 0.7754], ["H", "2i", 0.1772, 0.7527, 0.5651], ["H", "2i", 0.2102, 0.3149, 0.5957], ["H", "2i", 0.2195, 0.7227, 0.3779], ["H", "2i", 0.2913, 0.5168, 0.7981], ["H", "2i", 0.3178, 0.9745, 0.5385], ["H", "2i", 0.2631, 0.8068, -0.0033], ["H", "2i", 0.444, 0.2917, 0.3964], ["H", "2i", 0.4793, 0.4175, 0.8006], ["Co", "1a", 0, 0, 0], ["C", "2i", 0.2163, 0.2196, 0.8139], ["C", "2i", 0.3032, 0.3785, 0.7499], ["C", "2i", 0.2953, 0.8188, 0.5242], ["C", "2i", 0.4868, 0.1757, 0.3507], ["O", "2i", 0.1269, 0.4149, 0.9666], ["O", "2i", 0.3916, 0.8929, 0.1278], ["Cl", "2i", 0.0468, 0.2771, 0.2442]], "relaxed_in": "r²SCAN+rVV10", "starting_structure": "a measured one from the Crystallography Open Database"}, "ground_state": {"method": "r²SCAN+rVV10", "program": "dft", "energy_above_hull_meV_per_atom": 333, "magnetic_order": "ferromagnetic", "kind_of_order_is_decided_in_this_method": false}, "notes_on_the_results": {"notes": ["They are fitted to E = −Σ J e·e over pairs of unit vectors, so a positive J favours parallel spins. There are 6 couplings, out to 8.6 Å, which take in those of longer bonds. The fit misses the energies by 0.00 meV per spin, where those energies span 0.12 meV per spin. One of the orders lies 0.12 meV per spin below the calculated order.", "All of one atom's couplings add up to: Co −0.11 meV.", "Cooled in UppASD, the model ends in another collinear order, 0.12 meV per spin below this order. In that state the Co–Co pairs at 8.62 Å that are parallel in this order have a mean cosine of −1.00, and the Co–Co pairs at 8.64 Å that are parallel in this order have a mean cosine of −1.00.", "In a classical Monte Carlo (UppASD) the cooled state orders at 0.29 K, against 0.49 K in mean field. Since that state isn't the collinear order that was calculated, neither of its temperatures is given as a value. The order's stiffness depends on distant couplings, which stand in for all longer ones, so the Monte Carlo's figure is rough.", "The remaining notes are on the crystal's structure and ground state.", "Its volume ends 6% smaller than in the measured structure from which it began. The calculation leaves out thermal and zero-point expansion.", "The magnetic order is undecided, since the lowest states are too close to rank with confidence. The spins lie 7.5 Å or more apart and hardly couple, so they would be paramagnetic at all but the lowest temperatures.", "With one of its ions in another spin state, the crystal lies lower than in the state to which the values belong."]}, "run_times": {"this_property": ["r²SCAN+rVV10 single point, 14 runs (78 atoms, spin-polarised): from 23 s (12 k-points) to 48 s (18 k-points) on 16 vCPUs (Intel Xeon), summing to 8.5 min.", "UppASD, classical Heisenberg Monte Carlo temperature scan with the model's ground state (1 spin and 6 couplings per cell, supercells of some thousands of spins): 20 s on 16 vCPUs (Intel Xeon).", "Together these used 2.3 vCPU-hours."]}}